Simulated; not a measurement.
{"formula": "Mg2Co3O8", "space_group": "P6_3mc", "property": "orbital make-up of the electronic states", "method": {"name": "r²SCAN+U (U = 2.3 eV on Co), with Löwdin's projections of the states", "program": "our DFT code", "known_error": "In our tests on eleven compounds of Cr to Ni, VASP's U, which acts on other orbitals than our DFT code's, gave the d states 1 to 9 points more of the valence edge, in one made the lowest empty state another band's, and moved the d states' centre up by up to 0.4 eV and the anion's p down by up to 0.6 in the five where those were compared, while another choice of orbitals often changes a share by 10 to 60% of itself."}, "notes": ["Our DFT code projects the states on free atoms' orbitals, made orthogonal by Löwdin's method, and our own script averages over energy, so counts and shares are approximate.", "A shell's centre is the mean energy of the middle 80% of its filled states, over all its element's atoms, and its marks are the means around their 10% and 90% points. Its count includes its share of the bonds, so a formally empty shell has one too.", "What a shell has below the lowest energy that is counted, as in the 2s bands of N, O and F, is left out, so its count can be short.", "Energies are from the valence-band top, and states are counted down to −12 eV. A shell may have gaps between its marks, so its centre is a mean and needn't be a level. Weight in a distant band can pull a mark far out, and the centre too.", "The U lowers the filled states of the shell that it acts on and raises the empty ones, so these figures depend on its size.", "The shares of the highest filled and the lowest empty state are means over any states that are degenerate with them. Those within 0.3 eV can differ, since a flatter band nearby can outweigh that state.", "The rest of the states lies in shells that aren't named, such as most elements' outer s, or in no orbital, as between the atoms. Most metals' empty p shells aren't projected on, so their neighbours' counts and shares take in part of that weight.", "The remaining notes are on the crystal's structure and ground state.", "In our tests on oxides, the gap in r²SCAN with a U missed measured ones by 0.5 eV on average, and was about as often too wide as too narrow.", "r²SCAN+U can choose the wrong magnetic order, or give one to a crystal that really has none."], "caution": "The crystal's structure or ground state is in some doubt; see the notes after the results.", "values": {"filled_shells": {"Co 3d": {"electrons_per_atom": 6.9, "centre_eV": -3.11, "lower_mark_eV": -5.5, "upper_mark_eV": -0.8}, "O 2p": {"electrons_per_atom": 5.0, "centre_eV": -2.75, "lower_mark_eV": -5.3, "upper_mark_eV": -0.5}}, "shares_within_0.3_eV_of_the_valence_band_top_percent": {"O 2p": 78, "Co 3d": 20, "the rest": 1}, "shares_within_0.3_eV_of_the_conduction_band_bottom_percent": {"Co 3d": 75, "O 2p": 24, "the rest": 2}, "shares_of_the_highest_filled_state_percent": {"O 2p": 77, "Co 3d": 22, "the rest": 1}, "shares_of_the_lowest_empty_state_percent": {"Co 3d": 80, "O 2p": 18, "the rest": 2}, "other_spins_edge_below_the_valence_band_top_eV": 0.24, "other_spins_edge_above_the_conduction_band_bottom_eV": 0.47, "top_and_bottom_have_opposite_spins": false}, "structure": {"cell": {"a": 5.648, "c": 9.236}, "sites": [["Mg", "2b", "1/3", "2/3", 0], ["Mg", "2b", "1/3", "2/3", 0.4033], ["Co", "6c", 0.1641, 0.8359, 0.6802], ["O", "2a", 0, 0, 0.0733], ["O", "2b", "1/3", "2/3", 0.788], ["O", "6c", 0.1575, 0.8425, 0.2788], ["O", "6c", 0.4813, 0.5187, 0.5655]], "relaxed_in": "r²SCAN+U (U = 2.3 eV on Co)", "starting_structure": "a calculated one from the Alexandria database"}, "ground_state": {"method": "r²SCAN+U", "program": "our DFT code", "energy_above_hull_meV_per_atom": 79, "magnetic_order": "ferromagnetic", "kind_of_order_is_decided_in_this_method": false}, "notes_on_the_results": {"notes": ["The remaining notes are on the crystal's structure and ground state.", "The magnetic order is undecided, since the lowest states are too close to rank with confidence.", "The gap depends on the order: in r²SCAN+U and on the same k-points, another state, with opposed spins and no net moment, has a gap that is 0.23 eV wider.", "The electrons with a U may settle in several states, and this is the lowest that a search found in this cell."]}, "run_times": {"this_property": ["Our DFT code, r²SCAN+U single point with density of states (26 atoms, 75 k-points, 864-point k-mesh for the density of states, spin-polarised): 84 s on 16 vCPUs (AMD EPYC)."]}}